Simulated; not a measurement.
{"formula": "Li2SnTeO6", "space_group": "Pnn2", "property": "Pockels effect", "method": {"name": "r²SCAN perturbation theory for χ⁽²⁾, the Raman tensors, the Born charges and the vibrations at Γ, in a clamped cell at 0 K and at low optical frequency", "program": "The DFT code, with our own scripts for combining those by Veithen, Gonze and Ghosez's formula", "known_error": "In our tests on ten bulk crystals with gaps over 1.5 eV in r²SCAN, a main entry was typically 16% from the measured one and 0.6 to 1.3 times it, but three or four times off against films of AlN and GaN, and other entries were rougher."}, "notes": ["r is in Voigt's notation, with x, y and z along a, b and c. Symmetry gives the entries that aren't listed, and all change sign in the inverted crystal.", "Each largest value is over all polarisations of the light and directions of the field. The field's sense, which isn't given, is the one that makes r positive, and its parts' signs follow that.", "A field E changes the refractive index n by −n³rE/2.", "Where a cation has a lone pair, as Pb, Bi and Sn can, r²SCAN can greatly overstate the polar distortion, as it did in PbTiO₃ and Sn₂P₂S₆.", "The values leave out spin–orbit coupling.", "The remaining notes are on the crystal's structure and ground state.", "The gap in r²SCAN is typically 20 to 30% too narrow, by our tests."], "caution": "The crystal's structure or ground state is in some doubt; see the notes after the results.", "structure": {"cell": {"a": 4.915, "b": 5.208, "c": 8.541}, "sites": [["Li", "2a", 0, 0, 0], ["Li", "2b", 0, 0.5, 0.3814], ["Sn", "2a", 0, 0, 0.5929], ["Te", "2b", 0, 0.5, 0.7837], ["O", "4c", 0.208, 0.1886, 0.7765], ["O", "4c", 0.2069, 0.6615, 0.6152], ["O", "4c", 0.266, 0.1601, 0.4362]], "relaxed_in": "r²SCAN", "starting_structure": "a measured one from the Crystallography Open Database"}, "values": {"largest_r_pm_per_V": 0.89, "largest_n3r_pm_per_V": 5.52, "largest_n3r_over_the_permittivity_along_the_field_pm_per_V": 0.43, "of_the_largest_r": {"light_polarised": "at θ = 53° from z and φ = 0° from x", "field": "at θ = 52° from z and φ = 0° from x", "electrons_part_pm_per_V": 0.3, "ions_part_pm_per_V": 0.59, "clamped_permittivity_along_the_field": 12.8, "vibrations_that_give_most": [{"frequency_cm-1": 489, "part_pm_per_V": -0.3, "kinetic_energy": "96% on O"}, {"frequency_cm-1": 576, "part_pm_per_V": 0.29, "kinetic_energy": "97% on O"}]}, "r_pm_per_V": {"r13": 0.75, "r51": 0.73, "r42": -0.52, "r23": -0.33, "r33": 0.18}, "electrons_parts_pm_per_V": {"r13": 0.26, "r51": 0.23, "r42": -0.38, "r23": -0.38, "r33": 0.1}, "ions_parts_pm_per_V": {"r13": 0.49, "r51": 0.5, "r42": -0.14, "r23": 0.04, "r33": 0.09}, "refractive_indices_for_light_polarised": {"along a": 1.798, "along b": 1.921, "along c": 1.906}}, "ground_state": {"method": "r²SCAN", "program": "dft", "energy_above_hull_meV_per_atom": 0, "magnetic_order": "none"}, "notes_on_the_results": {"notes": ["The electrons' response keeps r²SCAN's own gap, which is about 3.1 eV on its k-mesh, though a mesh can miss the band edges. The cell is clamped, as above its acoustic resonances, so the part that a piezoelectric strain adds is left out.", "The product n³r is largest for about the same light and field as r.", "The ratio of n³r to the clamped permittivity along the field is largest for about the same light and field as r.", "The remaining notes are on the crystal's structure and ground state.", "The crystal's relaxation moved far from the starting structure."]}, "run_times": {"this_property": ["r²SCAN DFPT Raman tensors and χ⁽²⁾ with their ground state (20 atoms, 24 k-points, 75-point k-mesh for the density and further k-points of its own for the field's response): 51 s on 16 vCPUs (AMD EPYC).", "r²SCAN DFPT Γ-point phonons, permittivity and Born charges with their ground state (20 atoms, 48 k-points, further k-points of its own for the field's response): 7 s on one H100 GPU.", "Together these used 14 vCPU-minutes and 7 s of an H100."]}}